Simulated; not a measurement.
{"formula": "FeS2", "space_group": "Pa-3", "property": "the electronic and static permittivities, Born charges and optical vibrations at Γ", "method": {"name": "the dielectric response, starting from the crystal as relaxed in PBE+D3", "program": "our DFT code", "run_in": "PBE+D3", "as_run": ["Our DFT code calculated the response to a field and the vibrations at Γ by perturbation theory in PBE+D3, for the relaxed crystal."], "by_quantity": ["birefringence: PBE+D3, of the electrons alone, at long wavelengths; in size", "refractive index: PBE+D3, of the electrons alone, at long wavelengths"], "in_general": "Perturbation theory gives the electronic permittivity and, except in most magnets, the Born charges. Where it can't take the ground state's functional, another stands in. Harmonic vibrations give the ions' part. Against measurements, r²SCAN's electronic permittivity was typically 5% off (HSE06's 2%), at worst 31% high or 66% low, and the top frequency 3%. Across 120 crystals, r²SCAN's static permittivity was typically 4% off below 20, and 21% above. Our DFT code gives the electrons' response and force constants. A repeat uses VASP. Our own scripts take slopes where runs give only forces or Berry phases, impose symmetry and sum rules, find the modes, and apply Gonze and Lee's formulas.", "caveats": ["In our tests r²SCAN's ε∞ was 7% above measurement in GaAs, but 29% in Cu₂O, whose band edge has d states."]}, "notes": ["Our DFT code calculated the response to a field and the vibrations at Γ by perturbation theory in PBE+D3, for the relaxed crystal."], "caution": "Some of these results are doubtful; see the notes after them.", "values": {"electronic_permittivity": 19.86, "static_permittivity": 26.5, "refractive_index": 4.456, "birefringence": 0, "lowest_optical_vibration_at_Γ_in_cm⁻¹": 221, "highest_vibration_at_Γ_without_the_longitudinal_shift_in_cm⁻¹": 441, "highest_vibration_at_Γ_with_the_longitudinal_shift_in_cm⁻¹": 465}, "structure": {"cell": {"a": 5.347}, "sites": [["Fe", "4a", 0, 0, 0], ["S", "8c", 0.3824, 0.3824, 0.3824]], "relaxed_in": "PBE+D3", "starting_structure": "a measured one from the Crystallography Open Database"}, "notes_on_the_results": {"notes": ["Electronic permittivity ε∞, with the ions held: 19.86. Well below the gap and above the vibrations, the mean gives a refractive index of 4.456. In PBE+D3, whose gaps are usually too narrow, the least direct gap is only 0.42 eV, so the index and the figures that follow from it may be too large. In our tests r²SCAN's ε∞ was 7% above measurement in GaAs, but 29% in Cu₂O, whose band edge has d states.", "Born charges in e, as means over directions: Fe −4.89, S +2.44.", "Static permittivity, with the ions free and the cell held: 26.5. Of the 6.62 that the ions add to the mean, 5.14 comes from the vibration at 409 cm⁻¹ (kinetic energy 52% Fe and 48% S) and 0.91 from that at 361 cm⁻¹ (57% Fe and 43% S). The lowest vibration that adds 0.1 or more is at 304 cm⁻¹ (79% Fe and 21% S), and adds 0.37. The polar vibrations' mean frequency, weighted by what each adds and taken over inverse squares, is 392 cm⁻¹.", "Optical vibrations at Γ, without the longitudinal shift, in cm⁻¹: 221, 221* (×3), 248 (×2), 304* (×3), 340, 348 (×2), 356 (×3), 361* (×3), 380* (×3), 381, 386 (×2), 398 (×3), 409* (×3), 441 (×3). Those marked * are infrared-active. The lowest one's kinetic energy is 64% Fe and 36% S, and the highest one's 100% S. With the field that a long polar wave brings, the highest frequency in any direction is 465 cm⁻¹, and that vibration's kinetic energy is 54% Fe and 46% S."], "on_the_method": {"caveats": ["In PBE+D3, whose gaps are usually too narrow, the least direct gap is only 0.42 eV, so the index and the figures that follow from it may be too large."]}}, "run_times": {"this_calculation": ["Our DFT code, PBE+D3 DFPT Γ-point phonons, permittivity and Born charges with their ground state (12 atoms, 250 k-points, 360-point k-mesh for the field's response in a reduced basis): 4.3 min on 16 vCPUs (Intel Xeon)."]}}